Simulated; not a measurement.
{"formula": "Sr6CuAg3", "space_group": "P2_1/m", "property": "orbital make-up of the electronic states", "method": {"name": "r²SCAN, with Löwdin's projections of the states", "program": "our DFT code", "known_error": "In our tests on 61 crystals, our DFT code and VASP agreed within 0.05 eV on a centre and 1 point on a share nine times in ten, but another choice of orbitals often changes a share by 10 to 60% of itself, and typically moves a centre by 0.1 eV, or by 0.3 for an early metal's d and 0.7 for a metal's p."}, "notes": ["Our DFT code projects the states on free atoms' orbitals, made orthogonal by Löwdin's method, and our own script averages over energy, so counts and shares are approximate.", "A shell's centre is the mean energy of the middle 80% of its filled states, over all its element's atoms, and its marks are the means around their 10% and 90% points. Its count includes its share of the bonds, so a formally empty shell has one too.", "Energies are from the Fermi level, and states are counted down to −12 eV. A shell may have gaps between its marks, so its centre is a mean and needn't be a level. Weight in a distant band can pull a mark far out, and the centre too.", "Densities of states are of both spins, and are converged to about 5%, except beside narrow peaks and in dips. Those at the Fermi level are averaged over about 0.1 eV, so beside a steep edge they take in its tail.", "The rest of the states lies in shells that aren't named, such as most elements' outer s, or in no orbital, as between the atoms. Most metals' empty p shells aren't projected on, so their neighbours' counts and shares take in part of that weight.", "The empty d shell of Sr is projected on for the shares, and not for the counts.", "The d shell of Sr is wide enough to take in part of the neighbours' states, so its weight at the Fermi level can be too high."], "values": {"filled_shells": {"Cu 3d": {"electrons_per_atom": 9.9, "centre_eV": -2.75, "lower_mark_eV": -2.9, "upper_mark_eV": -2.6}, "Ag 4d": {"electrons_per_atom": 9.9, "centre_eV": -5.08, "lower_mark_eV": -5.4, "upper_mark_eV": -4.7}}, "states_at_the_fermi_level_per_eV_per_atom": 0.77, "mean_states_per_eV_per_atom_in_ranges_from_the_fermi_level": {"−1.5 to 0 eV": 0.49, "−0.3 to 0 eV": 0.62, "0 to 0.3 eV": 0.76, "0 to 1.5 eV": 1.02}, "shares_at_the_fermi_level_percent": {"Sr 4d": 64, "Ag 4d": 1, "Cu 3d": 1, "the rest": 34}, "states_at_the_fermi_level_per_eV_per_atom_of_its_element": {"Sr 4d": 0.82, "Cu 3d": 0.057, "Ag 4d": 0.027}}, "structure": {"cell": {"a": 12.045, "b": 4.455, "c": 14.717, "beta": 112.15}, "sites": [["Sr", "2e", 0.0167, 0.25, 0.3872], ["Sr", "2e", 0.0632, 0.25, 0.9026], ["Sr", "2e", 0.4015, 0.25, 0.5873], ["Sr", "2e", 0.6547, 0.25, 0.8994], ["Sr", "2e", 0.662, 0.25, 0.2012], ["Sr", "2e", 0.7399, 0.25, 0.6724], ["Cu", "2e", 0.4116, 0.25, 0.2684], ["Ag", "2e", 0.1687, 0.25, 0.1555], ["Ag", "2e", 0.4221, 0.25, 0.9727], ["Ag", "2e", 0.8047, 0.25, 0.4682]], "relaxed_in": "r²SCAN", "starting_structure": "a calculated one from the Alexandria database"}, "ground_state": {"method": "r²SCAN", "program": "our DFT code", "energy_above_hull_meV_per_atom": 73, "magnetic_order": "none"}, "notes_on_the_results": {"notes": ["Within 1.5 eV of the Fermi level the density of states, per eV and atom and averaged over about 0.1 eV, is highest (1.31) at +0.95 eV. Within 1.5 eV of the Fermi level it is lowest (0.33) at the lower end of that range."]}, "run_times": {"this_property": ["Our DFT code, r²SCAN single point with density of states, 2 runs (20 atoms, 96 k-points, 450-point k-mesh for the density of states): 2.1 to 2.6 min each on 16 vCPUs (Intel Xeon).", "Of these, the runs added for the analysis of the shells (methods run: r²SCAN) used 42 vCPU-minutes.", "Of these, the runs added for the analysis of the Fermi level (methods run: r²SCAN) used 34 vCPU-minutes.", "A calculation may also rest on runs that weren't added for it."]}}